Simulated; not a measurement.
{"formula": "Cu2HgSiTe2S2", "space_group": "C2", "property": "point defect", "of": {"defect": "Fe on Cu's site"}, "method": {"name": "HSE06 supercell at one k-point, with the atoms held where r²SCAN left them after a search in PBEsol, and corrected for its size", "program": "VASP 6.6.1, with our DFT code for the band gap and the permittivities, our DFT code for the step to the valence-band top, and pydefect 0.10.1 for the correction", "known_error": "Twelve levels of V to Ni in five semiconductors, none an oxide or halide, lay 0.2 eV too near the valence band on average and up to 0.75. Any check of this hybrid's levels against measurement, here or in the notes, used r²SCAN's step from the supercell's highest filled level to the valence-band top. None was repeated with the hybrid's own step, which is used here. That step is calculated in our DFT code, and is taken to be the same in VASP."}, "notes": ["Charges from +3 to −1 were calculated, in a supercell of 48 atoms whose images lie 10.8 Å apart. There, at one mean-value k-point, away from Γ, VASP relaxed 25 defect structures with PBEsol, and then, with r²SCAN, the best at each charge that the defect held. A relaxation stops, often at its first step in the second functional, once it is predicted to gain under 4 meV more in the first or 8 meV in the second, and that gain is counted. One that runs out of steps may have up to 50 meV left. The size correction (after Kumagai and Oba) uses a static permittivity of 12.1 to 15.4 by axis, from our DFT code's perturbation theory with r²SCAN. That functional gives this crystal a direct gap of only 0.39 eV, so the permittivity is a rough one, from a coarse k-mesh that avoids the points of high symmetry.", "Where Fe has a partly filled d or f shell, its levels are less sure, since its structures and spins come from semilocal functionals, and a hybrid too can misplace such a shell.", "Only the nearest neighbours are listed, so longer bonds may be left out.", "The remaining notes are on the crystal's structure and ground state.", "r²SCAN puts Cu's and Ag's filled d levels too high, so such a compound's gap is typically 0.6 to 1.1 eV too narrow, and can close."], "values": {"host_band_gap_eV": 1.01, "stable_charges": [1, 0], "transition_levels": [{"charges": "+1/0", "above_valence_band_eV": 0.98, "below_conduction_band_eV": 0.03}]}, "structure": {"cell": {"a": 12.314, "b": 5.816, "c": 5.8, "beta": 116.01}, "sites": [["Cu", "4c", 0.2499, 0, 0.3033], ["Hg", "2a", 0, 0.5007, 0], ["Si", "2b", 0, 0.0482, 0.5], ["Te", "4c", 0.1412, 0.7927, 0.861], ["S", "4c", 0.1261, 0.2376, 0.4032]], "relaxed_in": "r²SCAN", "starting_structure": "a calculated one from the Open Quantum Materials Database"}, "ground_state": {"method": "r²SCAN", "program": "our DFT code", "energy_above_hull_meV_per_atom": 76, "magnetic_order": "none"}, "notes_on_the_results": {"notes": ["VASP then ran HSE06 on four of the defect's structures and on the perfect cell, with the atoms held. Those are the states that were stable in r²SCAN or might become so, with any other spin that lay lowest in PBEsol but that neither of the two could hold, and the hybrid hasn't tested any other charge. The valence-band top is the perfect cell's highest level, moved by HSE06's own step from its k-point to the true top, and the gap of 1.0 eV is HSE06's by our DFT code. These values leave out spin–orbit coupling, which narrows the ground state's gap by 0.04 eV. The step from the perfect cell's highest filled level to the valence-band top is 0.31 eV, by two HSE06 runs in our DFT code on r²SCAN's structures: the perfect supercell at its one k-point, and the crystal's own cell on a k-mesh. Having only one k-point shifts that level, usually downwards through the exact exchange, and counting the step from it cancels that error.", "As the Fermi level rises through the gap, the defect's charge goes from +1 to 0. (+1/0) lies 0.98 eV above the valence-band top and 0.03 eV below the conduction-band bottom. No negative state was found to be stable in the gap.", "Counting from the valence-band top, the study from r²SCAN's energies, in the same gap, has (+1/0) at 0.82 eV.", "At a charge of +1, with four unpaired electrons and 95% of the atoms' spin on one Fe, it has 2 S at 2.34 Å and 2 Te at 2.65 to 2.68 Å, where Cu had 2 S at 2.30 Å and 2 Te at 2.60 Å. At a charge of 0, with three unpaired electrons and 98% of the atoms' spin on one Fe, it has 2 S at 2.33 Å and 2 Te at 2.62 Å, where Cu had 2 S at 2.30 Å and 2 Te at 2.60 Å.", "In HSE06 some of the charge is in a band at a charge of +3 and +2, so those are left out.", "At least one of VASP's SCFs in the hybrid diverged. Our script discards such an SCF and tries again, with gentler mixing or else by direct minimisation (ALGO = All), which the inputs here may not show. A retry can fail too, or end in an electronic state that isn't the lowest."]}, "run_times": {"this_property": ["Our DFT code, r²SCAN single point (8 atoms, 48 k-points): 9 s on 4 vCPUs (AMD EPYC).", "Our DFT code, HSE06 single point with band energies (8 atoms, 75 k-points, bands at 2 k-points): 3.2 min on 16 vCPUs (Intel Xeon).", "Our DFT code, r²SCAN single point with band energies (8 atoms, 5×5×5 k-mesh, bands at 4 k-points): 17 s on 4 vCPUs (AMD EPYC).", "Our DFT code, r²SCAN DFPT permittivity and Born charges with their ground state (8 atoms, 50 k-points): 2.5 min on 16 vCPUs (AMD EPYC).", "Our DFT code, r²SCAN DFPT Γ-point phonons with their ground state (8 atoms, 50 k-points): 13 min on 16 vCPUs (Intel Xeon).", "pydefect, finite-size charge corrections, 29 runs: 2 to 3 s each on 4 vCPUs (AMD EPYC), summing to 73 s.", "Our DFT code, HSE06 single point of the perfect supercell for the step to the valence-band top (48 atoms, 1 k-point): 42 s on 16 vCPUs (Intel Xeon).", "Our DFT code, HSE06 single point with band edges for the step to the valence-band top (8 atoms, 125 k-points): 17 s on 16 vCPUs (Intel Xeon).", "Its runs, timed or not, include those on the perfect crystal, and the semilocal search for the defect's structures."]}}